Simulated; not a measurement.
{"step": "CH3NH* → CH2NH* + H*", "face": "δ-Ni₂Si(100)", "about": "Part of a network of reactions for the thermal atomic layer deposition of Ni2Si on itself. The slab was cut from the crystal at rev-vdW-DF2's lattice (a = 5.016, b = 3.715, c = 7.040 Å), and is 6.9 Å thick, with its lowest 44% of atoms held and Ni outermost. In rev-vdW-DF2 it had the lowest surface energy, by only 1 to 3%, of 57 endings of 9 low-index faces that aren't polar, each in its smallest cell, at chemical potentials midway between those of the film's equilibria with its two neighbouring solids. In rev-vdW-DF2's tests of this slab with Cl, CO and an adatom, a finer k-mesh than the energies' moved an energy of adsorption by up to 0.007 eV (0.5%), a wider cell (where the site was the same) by 0.009 eV (0.7%), and more held layers by 0.07 eV (5.0%), where the percentages are of those energies' mean size. The film is taken to be this form of the crystal, though it may grow in another, or be amorphous.", "method": "Plane-wave PAW DFT in our DFT code. rev-vdW-DF2 made the structures and vibrations, from starts that learned potentials proposed, and r²SCAN+rVV10, optB88-vdW and RPBE are single points on those structures. optB88-vdW is close kin to rev-vdW-DF2, so their agreement shows little, and RPBE has no dispersion, so it binds large fragments too weakly. A star marks what is adsorbed. Each fragment is alone in its cell on a clean face, where a film that grows is crowded and rough. Energies are electronic, with no zero-point energy unless they say so. The slab is Ni48Si24, with its lowest 32 atoms held, in a cell of 1.05 nm² by 22.5 Å, with a dipole correction. Its k-mesh is 2×2 shifted for structures and 3×3 for energies, which are extrapolated from a Gaussian smearing of 0.2 eV. Each energy had a search for lower electronic states. rev-vdW-DF2's also tested for a magnet, and the other methods have spin only where it found one. Wavenumbers are with the slab held still, so by the reduced mass the stretch of a bond to one of its atoms is too low, by up to about half where that atom is much the lighter. Reactants and products are each at their lowest found, and apart, from runs that aren't among those timed here. Atoms count as bonded within 1.22 times the sum of their covalent radii plus 0.1 Å, and hollows of different stacking aren't told apart.", "search": "The learned potential PET-MAD began 18 scans and 40 guesses with the bonds half made, and refined the lowest, which it also tried at 24 other places. Another learned potential climbed from 32 copies of the lowest tops. DFT tried 3 of the lowest paths, and a lower one may exist. Moves between sites and conformers are taken to be faster than the step. One calculator jumped between all these structures, which is the likely cause of any warning on its trajectory's energy.", "known_errors": ["Against 15 barriers of small molecules on Ru, Rh, Ir and NiAl, derived from measurements (three are those of functionals that match molecular beams, one of them RPBE), the mean absolute error was 0.41 eV (46% of the mean size) in rev-vdW-DF2, 0.50 (55%) in r²SCAN+rVV10, 0.35 (39%) in optB88-vdW and 0.16 (18%) in RPBE. On average rev-vdW-DF2 put the 7 from the gas 0.56 eV (77%) too low, the 5 splittings on the surface 0.29 eV (31%) too low and the 3 recombinations 0.28 eV (22%) too high. In rev-vdW-DF2, 29 differences between them of over 0.2 eV (0.87 on average) were 58% off, and 86% had the right sign. So rev-vdW-DF2 missed our pass mark (0.2 eV and 25%, with differences under 50% off and 85% right in sign). RPBE met it. Trends between faces are barely tested. No measured case had a halogen, a precursor or a large ligand, or was on Mo or a silicide.", "A random 162 steps were searched again on PET-MAD alone, about three times as hard and from another seed. In rev-vdW-DF2 its top was over 0.1 eV lower (about 14% of a typical barrier) in 24, and that much higher in 11. Only 10 of the lower ones were converged saddles that lead to the products, and those were at most 0.5 eV lower.", "As a test of the program alone, VASP made r²SCAN+rVV10 single points on the same structures for 1099 steps of smaller fragments without spin. Its barriers differed from our DFT code's by a mean 0.004 eV (0.6% of their mean size), and by at most 0.03."], "outcome": "The top is a saddle that was converged on DFT's forces, with a negative curvature along its mode. DFT relaxations from its two sides gave the structures before and after it. Those could stop at 0.05 eV/Å, so either may be a shelf and no true minimum.", "top_above_the_reactants_eV": {"rev-vdW-DF2": 0.92, "r²SCAN+rVV10": 0.89, "optB88-vdW": 1.04, "RPBE": 1.04, "range": "0.15 eV, 15% of their mean size (0.15 eV without RPBE)"}, "reaction_energy_eV": {"rev-vdW-DF2": 0.52, "r²SCAN+rVV10": 0.49, "optB88-vdW": 0.62, "RPBE": 0.62, "range": "0.13 eV, 23% of their mean size (0.13 eV without RPBE)", "signs": "agree"}, "rates": {"about": "By transition-state theory, at kT/h over the highest in free energy of the top and the two sides, with no tunnelling, diffusion or count of equivalent paths. Where two fragments meet, a constant is per site, and is to be multiplied by both coverages. The adsorbate's atoms vibrate harmonically on a rigid slab, with imaginary modes and those under 50 cm⁻¹ raised to that, which understates the entropy of what is loosely bound.", "°C": [200, 300, 400], "forward": {"rev-vdW-DF2_zero_point_change_to_the_top_eV": -0.15, "rev-vdW-DF2_prefactor_over_the_top_at_300_°C_per_s": "3.5e+12", "log10_rate_constant_per_s": {"rev-vdW-DF2": [4.3, 5.8, 6.9], "r²SCAN+rVV10": [4.7, 6.1, 7.1], "optB88-vdW": [3.1, 4.8, 6.0], "RPBE": [3.0, 4.7, 5.9], "range": [1.7, 1.4, 1.2], "range_without_RPBE": [1.6, 1.3, 1.1]}}, "backward": {"rev-vdW-DF2_zero_point_change_to_the_top_eV": 0.0, "rev-vdW-DF2_prefactor_over_the_top_at_300_°C_per_s": "7.4e+12", "log10_rate_constant_per_s": {"rev-vdW-DF2": [8.6, 9.4, 9.9], "r²SCAN+rVV10": [8.6, 9.4, 9.9], "optB88-vdW": [8.4, 9.2, 9.8], "RPBE": [8.3, 9.1, 9.7], "range": [0.3, 0.3, 0.2], "range_without_RPBE": [0.2, 0.2, 0.1]}}}, "in_rev-vdW-DF2": {"apart": {"CH3NH*": "N to 1 Ni and 1 Si", "CH2NH*": "C to 1 Ni; N to 1 Ni and 1 Si", "H*": "H to 2 Ni"}, "along_the_path": {"before": {"eV_against_the_top_on_the_structures_mesh": -0.93, "parting_C1–H2_Å": 1.1, "bonded": "N to 1 Ni and 1 Si"}, "top": {"eV_against_the_top_on_the_structures_mesh": 0.0, "parting_C1–H2_Å": 1.66, "bonded": "C to 1 Ni; H to 1 Ni; N to 1 Ni and 1 Si"}, "after": {"eV_against_the_top_on_the_structures_mesh": -0.46, "parting_C1–H2_Å": 2.66, "bonded": "C to 1 Ni; H to 2 Ni; N to 1 Ni and 1 Si"}}, "at_the_top": {"bonds_to_the_slab_Å": {"C1–Ni(s)": [1.99], "H2–Ni(s)": [1.51], "N5–Si(s)": [1.86], "N5–Ni(s)": [2.04]}, "own_bonds_Å": {"C1–H3": 1.09, "C1–H4": 1.09, "C1–N5": 1.41, "N5–H6": 1.03}, "bader_charge_e": -0.56, "bader_charges_e": {"C1": 0.3, "H2": -0.06, "H3": 0.06, "H4": 0.07, "N5": -1.33, "H6": 0.39}, "work_function_eV": {"clean": 4.95, "with_it": 4.24}, "d_band_centre_of_the_bonded_atoms_when_clean_eV": -1.33, "largest_move_of_a_slab_atom_Å": 0.22, "wavenumbers_cm-1": "754i 118 212 274 413 442 503 728 866 1069 1097 1145 1334 1418 1851 3000 3091 3345", "structure_Å": "C1 0.00 0.00 1.87; H2 1.16 1.10 1.43; H3 0.47 -0.16 2.84; H4 -0.88 0.65 1.87; N5 -0.12 -1.16 1.08; H6 0.49 -1.93 1.38; Ni(s) 0.98 0.30 0.16; Si(s) -0.76 -1.38 -0.66"}}, "run_times": ["a search for a fragment's poses with the learned potential PET-MAD (78 atoms): 201 s on 16 vCPUs (AMD EPYC).", "a search for a step's saddles with the learned potential PET-MAD (78 atoms): 861 s on 16 vCPUs (AMD EPYC).", "rev-vdW-DF2 search for a saddle and its ends in our DFT code, with the learned potential PET-MAD choosing the steps (78 atoms): 1,528 s on 16 vCPUs (AMD EPYC).", "rev-vdW-DF2 relaxation of a slab in our DFT code (72 atoms): 23 s on 16 vCPUs (AMD EPYC).", "rev-vdW-DF2 single point on a slab in our DFT code, with a search for lower electronic states, 3 runs (72 to 78 atoms): 21 to 322 s each on 16 vCPUs (AMD EPYC).", "r²SCAN+rVV10 single point on a slab in our DFT code, with a search for lower electronic states, 2 runs (72 to 78 atoms): 89 to 111 s each on 16 vCPUs (AMD EPYC).", "optB88-vdW single point on a slab in our DFT code, with a search for lower electronic states, 2 runs (72 to 78 atoms): 32 to 59 s each on 16 vCPUs (AMD EPYC, Intel Xeon).", "RPBE single point on a slab in our DFT code, with a search for lower electronic states, 2 runs (72 to 78 atoms): 26 to 30 s each on 16 vCPUs (AMD EPYC).", "searches for saddles and their ends with a learned potential, and not DFT (78 atoms): 9 s on one shared H100.", "rev-vdW-DF2 force constants of an adsorbate by finite differences in our DFT code (78 atoms): 648 s on 16 vCPUs (Intel Xeon)."]}